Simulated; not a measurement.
{"formula": "AgGaO2", "space_group": "R-3m", "property": "relaxed structure and formation energy", "method": {"name": "r²SCAN", "program": "dft", "known_error": "On oxides and halides in our tests, it missed measured formation enthalpies by 0.07 eV per atom and volumes by 1% on average. Its competing phases and elements may have used one too. Put on one zero, their energies agreed within 0.13 meV per atom in nine of ten, but about one magnetic run in fifty ended in another state."}, "notes": ["A learned potential took the relaxation's first steps, and DFT finished it. No distortion of lower symmetry was looked for, except any that an order of spins or orbitals brings, so the crystal may be unstable against one.", "The hull is built from a list of measured and predicted phases of these elements, in the same method. Most of those were relaxed by a learned potential and then loosely by DFT, which in a few left the potential's cell as it was.", "In our tests the cohesive energies of 22 transition metals missed by 0.4 eV per atom on average, and a compound carries its elements' errors in proportion.", "The formation energy is relative to fcc Ag, α-Ga and O₂ molecules.", "The relaxed crystal is itself among the listed phases, one from the Materials Project.", "r²SCAN puts Cu's and Ag's filled d levels too high, so such a compound's gap is typically 0.8 to 1.5 eV too narrow, and can close."], "values": {"formation_energy_eV_per_atom": -1.423, "energy_above_hull_meV_per_atom": 0, "cohesive_energy_eV_per_atom": 4.27, "band_gap_eV": 1.1, "gap_is_direct": false, "least_direct_gap_eV": 2.32, "density_g_per_cm3": 7.27, "volume_Å3_per_atom": 11.97, "magnetic_order": "none", "dimensions_of_bonding": 3, "is_polar": false, "nearest_neighbours_Å": {"Ga–O": 1.99, "Ag–O": 2.1}, "neighbours": {"Ag": "2 O at 2.10 Å (180° apart) and 6 Ag at 2.98 Å", "Ga": "6 O at 1.99 Å [GaO₆ octahedron, angles 83 to 97°]", "O": "3 Ga at 1.99 Å and 1 Ag at 2.10 Å"}, "shortest_distances_of_other_pairs_Å": {"Ga–Ga": 2.98, "Ag–Ga": 3.55}, "lowest_mixture_of_other_formulas": [{"formula": "Ga2O3", "space_group": "C2/m", "share_of_atoms": 0.625, "formation_energy_eV_per_atom": -2.087, "structure_is_from": "the Materials Project"}, {"formula": "Ag2O", "space_group": "Pn-3m", "share_of_atoms": 0.375, "formation_energy_eV_per_atom": -0.148, "structure_is_from": "the Materials Project"}], "energy_above_that_mixture_meV_per_atom": -63}, "measured": ["Measured: band gap 2.38 eV (α, delafossite).", "Measured on AgGaO2 (β, cristobalite structure, Pna21): band gap 2.18 eV.", "Measured on AgGaO2 (Pna21): band gap 2.2 eV (powder).", "Measured on GaAgO2 (Pna21): band gap 2.19 eV (powder).", "Measured: optical gap 2.38 eV (optical onset).", "Measured on GaAgO2 (Pna21): volume 13.59 Å³/atom (293 K, diffraction)."], "structure": {"cell": {"a": 2.984, "c": 18.626}, "sites": [["Ag", "3a", 0, 0, 0], ["Ga", "3b", 0, 0, 0.5], ["O", "6c", 0, 0, 0.1128]], "relaxed_in": "r²SCAN", "before_relaxation": {"source": "a calculated one from the Open Quantum Materials Database", "space_group": "R-3m", "cell": {"a": 2.991, "c": 18.741}, "sites": [["Ag", "3a", 0, 0, 0], ["Ga", "3b", 0, 0, 0.5], ["O", "6c", 0, 0, 0.1125]]}}, "notes_on_the_results": {"notes": ["Through its 6 O, Ga shares edges with 6 Ga. That count leaves out Ag.", "Another structure of this formula, one from the Materials Project in space group P6_3/mmc, is level with the crystal, and has nearly the same volume.", "No lower state came from starting with parallel or opposed spins.", "The band gap is indirect, from the zone-boundary point k = (0, 0.5, 1) to Γ. The least direct gap lies at Γ. Here k is in the reciprocal axes of the conventional cell."]}, "run_times": {"relaxation_and_ground_state": ["r²SCAN single point, 5 runs: from 3 s (4 atoms, 200 k-points, light settings) to 6 s (8 atoms, 100 k-points, spin-polarised, light settings) on 4 vCPUs, summing to 22 s.", "r²SCAN relaxation (4 atoms, 256 k-points, 6 steps): 5 s on 4 vCPUs (Intel Xeon 6975P-C).", "r²SCAN single point with band energies, 2 runs (4 atoms, 256 k-points): 6 s (bands at 150 k-points) and 6 s (bands at 21 k-points) on 4 vCPUs (AMD EPYC).", "Together these used 2.6 vCPU-minutes."]}}